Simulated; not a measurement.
{"formula": "V2CoRh", "space_group": "P4/mmm", "property": "electric field gradients and quadrupole couplings", "method": {"name": "r²SCAN", "program": "dft", "known_error": "In our tests on 74 crystals, none a known magnet or with a U, 83 quadrupole couplings lay typically 10% from the measured ones, but small ones can be far off, and in four salts with nearly degenerate d orbitals Fe's Mössbauer splittings were mostly 1.6 to 3 times too large."}, "notes": ["The gradients are for atoms at rest. Vzz is the tensor's principal value of largest size. A coupling is the size of eQVzz/h, for the isotope's tabulated quadrupole moment Q (Stone, IAEA, INDC(NDS)-0833, 2021).", "The gradients are those of the magnetic state, whose order, uneven filling of the orbitals or slight distortion can give a site a gradient or an asymmetry that the structure's symmetry forbids. Where it makes a site's atoms differ, the largest is given. An NQR line leaves out the hyperfine field of that order, which would split it.", "The remaining notes are on the crystal's structure and ground state.", "r²SCAN puts the magnetic metals Cr, Fe and Co too low in energy beside many of their compounds, so one that has been made can seem unstable, most of all where that element is among its competing phases.", "r²SCAN can give a metal moments that are too large, or that the real one lacks, and can choose the wrong order."], "caution": "Some of these results are doubtful; see the notes after them.", "structure": {"cell": {"a": 2.704, "c": 6.916}, "sites": [["V", "2g", 0, 0, 0.2363], ["Co", "1c", 0.5, 0.5, 0], ["Rh", "1d", 0.5, 0.5, 0.5]], "relaxed_in": "r²SCAN", "starting_structure": "a calculated one from the Alexandria database"}, "values": {"sites": {"V": {"Vzz_1e21_V_per_m2": 1.11, "asymmetry": 0.0, "Vzz_axis": "along c", "isotope": "51V", "quadrupole_coupling_size_MHz": 1.39, "highest_NQR_line_MHz": 0.299}, "Co": {"Vzz_1e21_V_per_m2": -0.51, "asymmetry": 0.0, "isotope": "59Co", "quadrupole_coupling_size_MHz": 5.15, "highest_NQR_line_MHz": 1.1}, "Rh": {"Vzz_1e21_V_per_m2": 6.06, "asymmetry": 0.0}}}, "ground_state": {"method": "r²SCAN", "program": "dft", "energy_above_hull_meV_per_atom": 79, "magnetic_order": "antiferromagnetic"}, "notes_on_the_results": {"notes": ["By Löwdin's projections, V's d orbitals hold 3.94 electrons, and dxy + dx²−y² − (dxz + dyz)/2 − dz² is +0.12, with z along the axis of Vzz. These counts move charge from anions to cations, so they compare only between sites with like neighbours, and to about 0.03 electron. A positive imbalance makes Vzz more positive, but uneven p orbitals, which aren't counted, often outweigh it.", "At Co and Rh, a coarser mesh of k-points may change the gradient by up to a quarter, or by 0.04 × 10²¹ V/m² where it is small."]}, "run_times": {"this_property": ["r²SCAN single point with electric field gradients, 2 runs (8 atoms, spin-polarised): 43 s (3,872 k-points) and 47 s (1,960 k-points) on 16 vCPUs.", "r²SCAN single point (8 atoms, 2,016 k-points, spin-polarised): 59 s on 16 vCPUs (Intel Xeon).", "Together these used 40 vCPU-minutes."]}}